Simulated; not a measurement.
{"formula": "LiCr3Cl8", "space_group": "R-3m", "property": "electric field gradients and quadrupole couplings", "method": {"name": "r²SCAN+U+rVV10 (U = 1 eV on Cr)", "program": "dft", "known_error": "In our tests on 74 crystals, none a known magnet or with a U, 83 quadrupole couplings lay typically 10% from the measured ones, but small ones can be far off, and in four salts with nearly degenerate d orbitals Fe's Mössbauer splittings were mostly 1.6 to 3 times too large."}, "notes": ["The gradients are for atoms at rest. Vzz is the tensor's principal value of largest size. A coupling is the size of eQVzz/h, for the isotope's tabulated quadrupole moment Q (Stone, IAEA, INDC(NDS)-0833, 2021). A site's number counts its element's sites in the structure's order.", "The gradients are those of the magnetic state, whose order, uneven filling of the orbitals or slight distortion can give a site a gradient or an asymmetry that the structure's symmetry forbids. Where it makes a site's atoms differ, the largest is given. An NQR line leaves out the hyperfine field of that order, which would split it.", "The remaining notes are on the crystal's structure and ground state.", "r²SCAN+U+rVV10 can choose the wrong magnetic order, or give one to a crystal that really has none."], "caution": "Some of these results are doubtful; see the notes after them.", "values": {"sites": {"Li": {"Vzz_1e21_V_per_m2": 0.01}, "Cr": {"Vzz_1e21_V_per_m2": -5.42, "asymmetry": 0.03, "isotope": "53Cr", "quadrupole_coupling_size_MHz": 19.7, "highest_NQR_line_MHz": 9.83}, "Cl1": {"Vzz_1e21_V_per_m2": 0.87, "asymmetry": 0.0, "Vzz_axis": "along c", "isotope": "35Cl", "quadrupole_coupling_size_MHz": 1.71, "highest_NQR_line_MHz": 0.857}, "Cl2": {"Vzz_1e21_V_per_m2": -8.48, "asymmetry": 0.42, "Vzz_axis": "towards a neighbouring Li", "isotope": "35Cl", "quadrupole_coupling_size_MHz": 16.8, "highest_NQR_line_MHz": 8.62}}}, "structure": {"cell": {"a": 7.146, "c": 17.271}, "sites": [["Li", "3a", 0, 0, 0], ["Cr", "9e", 0.5, 0, 0], ["Cl", "6c", 0, 0, 0.2462], ["Cl", "18h", 0.1596, 0.8404, 0.591]], "relaxed_in": "r²SCAN+U+rVV10 (U = 1 eV on Cr)", "starting_structure": "a calculated one from the Alexandria database"}, "ground_state": {"method": "r²SCAN+U+rVV10", "program": "dft", "energy_above_hull_meV_per_atom": 25, "magnetic_order": "ferromagnetic", "kind_of_order_is_decided_in_this_method": false}, "notes_on_the_results": {"notes": ["By Löwdin's projections, Cl1's p orbital along the axis of Vzz holds 1.83 electrons, and the two across it 1.84 each on average; Cl2's p orbital along the axis of Vzz holds 1.93 electrons, and the two across it 1.79 each on average. These counts move charge from anions to cations, so they compare only between sites with like neighbours, and to about 0.03 electron. In our tests an imbalance of under 0.2 electron followed the gradient poorly.", "At Li and Cr, a coarser mesh of k-points may change the gradient by up to a quarter, or by 0.04 × 10²¹ V/m² where it is small.", "At Li the asymmetry comes out as 0.00, and 7Li's coupling and highest NQR line as 0.0059 and 0.0029 MHz. Only Vzz is given as a value, and it shows only that the gradient is near zero, since in a metal so small a one may be mostly the k-mesh's noise.", "The remaining notes are on the crystal's structure and ground state.", "The magnetic order is undecided, since the lowest states are too close to rank with confidence.", "The electrons with a U may settle in several states, and this is the lowest that a search found in this cell.", "The ground state's Fermi level lies about 0.3 eV below a gap of about 0.5 eV, with 1 hole between them for every 12 atoms.", "The crystal comes out as a metal with its U, which suits insulators: a U favours moments, and an order of charges or orbitals that would open a gap can be missed."]}, "run_times": {"this_property": ["r²SCAN+U+rVV10 single point with electric field gradients, 2 runs (12 atoms, spin-polarised): 45 s (7×7×7 k-mesh) and 79 s (9×9×9 k-mesh) on 16 vCPUs (Intel Xeon).", "r²SCAN+U+rVV10 single point (12 atoms, 484 k-points, spin-polarised): 48 s on 16 vCPUs (Intel Xeon).", "Together these used 46 vCPU-minutes."]}}